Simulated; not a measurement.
{"formula": "C16H12N6O6", "space_group": "P2_1/c", "property": "relaxed structure and formation energy", "method": {"name": "r²SCAN+rVV10", "program": "dft", "known_error": "On molecular and organic crystals with hydrogen in our tests, none with a Hubbard U, it put 14 formation energies 0.1 eV per atom below their measured enthalpies, and made volumes 5% too small, on average. Its competing phases and elements may have used any of our builds. Put on one zero, their energies agreed within 0.13 meV per atom in nine of ten, but about one magnetic run in fifty ended in another state."}, "notes": ["The hull is built from a list of measured and predicted phases of these elements, in the same method. Most of those were relaxed by a learned potential and then loosely by DFT, which in a few left the potential's cell as it was.", "The formation energy leaves out zero-point energy, which matters with so much hydrogen, and in our tests those of compounds rich in N–H bonds lay 0.06 to 0.19 eV per atom below their measured enthalpies.", "The cohesive energy is relative to free atoms, and not to free molecules.", "An organic compound can lie far above the hull and still keep, since its bonds change only over high barriers.", "The groups are judged by their atoms' distances, and leave out bonds to metals.", "A label such as C1 counts that element's sites, in the structure's order.", "The formation energy is relative to graphite, H₂ molecules, O₂ molecules and N₂ molecules.", "Our list of phases has no other structure of this formula, so none was compared."], "caution": "Some of these results are doubtful; see the notes after them.", "values": {"formation_energy_eV_per_atom": -0.246, "energy_above_hull_meV_per_atom": 270, "cohesive_energy_eV_per_atom": 5.18, "band_gap_eV": 1.55, "gap_is_direct": false, "least_direct_gap_eV": 1.61, "density_g_per_cm3": 1.68, "volume_Å3_per_atom": 9.5, "magnetic_order": "none", "covalent_groups_of_non_metals_per_formula_unit": {"C8H8N4": 1, "C8N2O4": 1, "H2O": 2}, "dimensions_of_bonding": 0, "is_polar": false, "nearest_neighbours_Å": {"H–O": 0.98, "C–H": 1.08, "H–N": 1.09, "C–N": 1.16, "C–O": 1.23, "C–C": 1.38}, "neighbours": {"C1": "1 H at 1.08 Å and 2 C at 1.38 and 1.39 Å (C–C–C 117°)", "C2": "1 N at 1.16 Å and 1 C at 1.40 Å (N–C–C 179°)", "C3 and C4": "1 H at 1.08 Å, 1 N at 1.34 Å and 1 C at 1.38 to 1.39 Å (N–C–C 120 to 123°)", "C5": "3 C (1 at 1.40, 1 at 1.41 and 1 at 1.43 Å)", "C6 and C8": "1 O at 1.23 to 1.25 Å and 2 C at 1.41 to 1.53 Å", "C7": "2 N at 1.31 and 1.35 Å and 1 C at 1.47 Å", "H1, H2 and H3": "1 C at 1.08 Å", "H4": "1 O at 0.98 Å, facing 1 N at 1.91 Å (O–H···N 172°)", "H5": "1 N at 1.09 Å, facing 1 O at 1.53 Å (N–H···O 162°)", "H6": "1 O at 0.98 Å, facing 1 O at 1.81 Å (O–H···O 159°)", "O1 and O2": "1 C at 1.23 to 1.25 Å", "O3": "2 H at 0.98 Å (106° apart)", "N1": "1 C at 1.16 Å", "N2": "2 C at 1.31 and 1.34 Å (117° apart)", "N3": "1 H at 1.09 Å and 2 C at 1.34 and 1.35 Å (C–N–C 120°)"}, "lowest_mixture_of_other_formulas": [{"formula": "NH4HCO3", "space_group": "Pccn", "share_of_atoms": 0.375, "formation_energy_eV_per_atom": -0.965, "structure_is_from": "the Materials Project"}, {"formula": "C", "share_of_atoms": 0.344}, {"formula": "NH4CH2O2N", "space_group": "Ibam", "share_of_atoms": 0.206, "formation_energy_eV_per_atom": -0.731, "structure_is_from": "the Materials Project"}, {"formula": "N2", "space_group": "P4_2/mnm", "share_of_atoms": 0.075, "formation_energy_eV_per_atom": -0.047, "structure_is_from": "the Materials Project"}], "energy_above_that_mixture_meV_per_atom": 270}, "structure": {"cell": {"a": 6.997, "b": 8.191, "c": 14.012, "beta": 108.85}, "sites": [["C", "4e", 0.0064, 0.0317, 0.3505], ["C", "4e", 0.0854, 0.5846, 0.4151], ["C", "4e", 0.0847, 0.1214, 0.4384], ["C", "4e", 0.1383, 0.5687, 0.8231], ["C", "4e", 0.2903, 0.5439, 0.4575], ["C", "4e", 0.3705, 0.0767, 0.9071], ["C", "4e", 0.3942, 0.009, 0.468], ["C", "4e", 0.4063, 0.6223, 0.5476], ["H", "4e", -0.0101, 0.2058, 0.4622], ["H", "4e", 0.0934, 0.6421, 0.7553], ["H", "4e", 0.1507, 0.5386, 0.1956], ["H", "4e", 0.3563, 0.192, 0.1754], ["H", "4e", 0.428, 0.6589, 0.8553], ["H", "4e", 0.4755, 0.7615, 0.7242], ["O", "4e", 0.2695, 0.1493, 0.8304], ["O", "4e", 0.3403, 0.7295, 0.5916], ["O", "4e", 0.4987, 0.712, 0.2955], ["N", "4e", 0.0832, 0.1208, 0.1209], ["N", "4e", 0.277, 0.1083, 0.4976], ["N", "4e", 0.3314, 0.5778, 0.8817]], "relaxed_in": "r²SCAN+rVV10", "before_relaxation": {"source": "a measured one from the Crystallography Open Database", "space_group": "P2_1/c", "cell": {"a": 7.094, "b": 8.546, "c": 14.197, "beta": 109.15}, "sites": [["C", "4e", 0.0131, 0.0399, 0.3543], ["C", "4e", 0.0882, 0.5853, 0.4156], ["C", "4e", 0.0943, 0.126, 0.4401], ["C", "4e", 0.137, 0.5611, 0.828], ["C", "4e", 0.2934, 0.5444, 0.4588], ["C", "4e", 0.3738, 0.068, 0.9071], ["C", "4e", 0.3943, 0.0103, 0.4685], ["C", "4e", 0.4076, 0.6117, 0.5489], ["H", "4e", 0.0118, 0.1987, 0.4588], ["H", "4e", 0.0869, 0.6216, 0.7688], ["H", "4e", 0.1234, 0.5502, 0.185], ["H", "4e", 0.3626, 0.2085, 0.1763], ["H", "4e", 0.4041, 0.6479, 0.852], ["H", "4e", 0.4979, 0.7243, 0.7318], ["O", "4e", 0.2736, 0.1336, 0.8299], ["O", "4e", 0.3392, 0.7115, 0.5962], ["O", "4e", 0.4989, 0.7158, 0.2889], ["N", "4e", 0.0766, 0.119, 0.1204], ["N", "4e", 0.2846, 0.1115, 0.4983], ["N", "4e", 0.3291, 0.5756, 0.8849]]}}, "measured": ["Measured at 173 K: a = 7.094 Å, b = 8.546 Å, c = 14.197 Å and β = 109.15° (Zaman et al., Crystal Growth & Design, 2004; COD 4505287). The relaxed volume is 6.5% smaller. In the measured cell, the relaxed fractional coordinates put every atom but H within 0.17 Å of its measured place, and every H within 0.36 Å. A measured place of H is often rough, above all where it was found with X-rays, which hardly see H and put it too near the atom that it is bonded to."], "notes_on_the_results": {"notes": ["DFT reaches this structure both by itself and after a learned potential has taken the relaxation's first steps. No distortion of lower symmetry was looked for, except any that an order of spins or orbitals brings, so the crystal may be unstable against one.", "Its volume ends 7% smaller than in the measured structure from which it began. The calculation leaves out thermal and zero-point expansion.", "The strongest bonds, judged by their lengths, form separate C₈H₈N₄, C₈O₄N₂ and H₂O groups, and the shortest contact between those is H–O at 1.53 Å. Between atoms other than H it is O–N at 2.59 Å.", "No moments survive from a start with parallel spins.", "The band gap is indirect, from Γ to the zone-boundary point k = (0, 0.5, 0.5). The least direct gap lies at a point near k = (0, 0.4, 0). Here k is in the reciprocal axes of the conventional cell.", "In our tests on crystals of molecules, so narrow a gap in r²SCAN+rVV10 was typically 25 to 40% narrower than HSE06's, which may itself be too narrow."]}, "run_times": {"relaxation_and_ground_state": ["The learned potential PET-MAD, first guess at the structure, which DFT may not use (80 atoms): 43 s on 4 vCPUs (Intel Xeon).", "r²SCAN+rVV10 single point, 2 runs (80 atoms, spin-polarised): 18 s (12 k-points) and 19 s (18 k-points) on 16 vCPUs (Intel Xeon).", "r²SCAN+rVV10 relaxation, 5 runs (80 atoms): from 20 s (60 k-points, 2 steps) to 42 s (12 k-points, 13 steps) on 16 vCPUs, summing to 2.2 min.", "r²SCAN+rVV10 single point with band energies, 3 runs (80 atoms, 18 k-points): from 10 s (bands at 8 k-points) to 36 s (bands at 60 k-points) on 16 vCPUs (Intel Xeon), summing to 70 s.", "Together these used 67 vCPU-minutes."]}}